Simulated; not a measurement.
{"formula": "Hf2SnSb3", "space_group": "P-4m2", "property": "plasma frequency and Fermi velocity", "method": {"name": "r²SCAN", "program": "The DFT code and BoltzTraP2 26.3.1", "known_error": "In our tests on 28 metals, its plasma frequencies missed the measured ones by 13% in the median and were mostly too high, most of all in the magnets Fe and FeSn, at 1.7 and 2.6 times the measured."}, "notes": ["BoltzTraP2 interpolated the bands from 360 irreducible k-points. The sums over the Fermi surface are at 300 K, without spin–orbit coupling. The plasma frequency is Drude's, unscreened. All electrons are taken to have one mean free path λ, which isn't calculated. Correlations that make electrons heavier are left out.", "The remaining notes are on the crystal's structure and ground state.", "r²SCAN puts grey tin, the reference for Sn, about 0.1 eV per atom too far below white tin, the metal (against the real difference in Mehl et al., arXiv:2010.07168). So a metal's formation energy can be about 0.1 eV too high for each Sn atom, as our fit to measured intermetallics also finds, with a wide scatter. That changes its energy above the hull only where elemental Sn is a competing phase."], "structure": {"cell": {"a": 4.063, "c": 8.662}, "sites": [["Hf", "2g", 0, 0.5, 0.2661], ["Sn", "1a", 0, 0, 0], ["Sb", "1b", 0.5, 0.5, 0], ["Sb", "2g", 0, 0.5, 0.6143]], "relaxed_in": "r²SCAN", "starting_structure": "a calculated one, made by putting other elements into a structure from the Materials Project or the Crystallography Open Database and relaxing it with the learned potential PET-OMat"}, "values": {"plasma_frequency_eV": 3.63, "rms_fermi_velocity_1e5_m_per_s": 6.3, "resistivity_times_mean_free_path_1e-16_ohm_m2": 25.0, "lowest_plasma_frequency_eV": 2.19, "highest_plasma_frequency_eV": 4.17, "resistivity_times_mean_free_path_along_best_axis_1e-16_ohm_m2": 19.8, "resistivity_times_mean_free_path_along_worst_axis_1e-16_ohm_m2": 53.2}, "ground_state": {"method": "r²SCAN", "program": "dft", "energy_above_hull_meV_per_atom": 37, "magnetic_order": "none"}, "notes_on_the_results": {"notes": ["The plasma frequency is 4.17 eV in the ab plane and 2.19 along c, with a root mean square of 3.63. On their own k-mesh, these sums have 0.30 states per eV and atom at the Fermi level.", "The resistivity times λ is 19.8 × 10⁻¹⁶ Ω m² in the ab plane and 53.2 along c, with a harmonic mean of 25.0."]}, "run_times": {"this_property": ["r²SCAN single point with band energies, 2 runs (6 atoms, 294 k-points): 19 s (bands at 65 k-points) and 21 s (bands at 147 k-points) on 4 vCPUs (AMD EPYC).", "r²SCAN single point with band energies, 3 runs (6 atoms, 294 k-points): from 11 s (bands at 360 k-points) to 20 s (bands at 320 k-points) on 16 vCPUs (AMD EPYC), summing to 47 s.", "BoltzTraP2, band interpolation and Boltzmann transport, 3 runs (6 atoms, 4 bands): from 3 s (65 irreducible k-points) to 4 s (360 irreducible k-points) on 4 vCPUs (AMD EPYC), summing to 10 s.", "Together these used 16 vCPU-minutes."]}}